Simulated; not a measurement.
{"series": "Permittivity and gap: a (111) superlattice of perovskite CaTiO₃ and another oxide, with 2 and 2 planes of cations in turn, stress-free", "what_changes": "that oxide", "about": "These values are gathered from the members' own records, and the series may have further members that aren't given here. A pair of members is compared in the methods that have both. The methods disagree on it if two put it in opposite orders, each by more than any stated margin, and it's otherwise too close to tell if one is within that margin. Signs are counted likewise. A percentage is null where the mean size is within the margin. Agreement between methods doesn't show that they're right.", "quantities": [{"quantity": "1000 over the static permittivity normal to the layers", "methods_and_checks": ["DFT in VASP at 0 K, in small ordered cells, from structures that the learned potential PET-MAD proposed. Each functional has its own relaxations. A ferroelectric cell's permittivity is that of one frozen domain. So a dopant or strain that makes it more polar can lower it here, and yet raise it at room temperature, by bringing the Curie point nearer. No such permittivity has a check against measurements. Of the checks against measurements that bear on such cells, r²SCAN+rVV10 passed 2 and missed 2, as the members' records say. None was of a superlattice. Undoped CaTiO₃'s permittivity in r²SCAN+rVV10 is about 290 to 590 along its axes, against a measured 170 at room temperature (quoted by Železný and others)."], "members": [{"member": "CaHfO₃", "r²SCAN+rVV10": 19.1, "PBEsol": 16.5, "LDA": 19.7}, {"member": "CaZrO₃", "r²SCAN+rVV10": 14.9, "PBEsol": 13.1, "LDA": 16.9}], "agreement": {"margin": 0.4, "all methods": {"on_each_member's_sign": {"agree": 2, "disagree": 0}, "on_each_pair's_order": {"agree": 1, "disagree": 0}}, "PBEsol against r²SCAN+rVV10": {"on_each_member's_sign": {"agree": 2, "disagree": 0}, "on_each_pair's_order": {"agree": 1, "disagree": 0}, "mean_difference": -2.2, "mean_absolute_difference_as_percent_of_the_mean_size": 12.9, "mean_absolute_difference_in_changes_between_members_as_percent_of_their_mean_size": 19.0}, "LDA against r²SCAN+rVV10": {"on_each_member's_sign": {"agree": 2, "disagree": 0}, "on_each_pair's_order": {"agree": 1, "disagree": 0}, "mean_difference": 1.3, "mean_absolute_difference_as_percent_of_the_mean_size": 7.6, "mean_absolute_difference_in_changes_between_members_as_percent_of_their_mean_size": 33.3}}}, {"quantity": "1000 over the mean static permittivity", "methods_and_checks": ["DFT in VASP at 0 K, in small ordered cells, from structures that the learned potential PET-MAD proposed. Each functional has its own relaxations. A ferroelectric cell's permittivity is that of one frozen domain. So a dopant or strain that makes it more polar can lower it here, and yet raise it at room temperature, by bringing the Curie point nearer. No such permittivity has a check against measurements. Of the checks against measurements that bear on such cells, r²SCAN+rVV10 passed 2 and missed 2, as the members' records say. None was of a superlattice. Undoped CaTiO₃'s permittivity in r²SCAN+rVV10 is about 290 to 590 along its axes, against a measured 170 at room temperature (quoted by Železný and others)."], "members": [{"member": "CaHfO₃", "r²SCAN+rVV10": 15.4, "PBEsol": 13.1, "LDA": 17.4}, {"member": "CaZrO₃", "r²SCAN+rVV10": 12.2, "PBEsol": 10.6, "LDA": 15.2}], "agreement": {"margin": 0.4, "all methods": {"on_each_member's_sign": {"agree": 2, "disagree": 0}, "on_each_pair's_order": {"agree": 1, "disagree": 0}}, "PBEsol against r²SCAN+rVV10": {"on_each_member's_sign": {"agree": 2, "disagree": 0}, "on_each_pair's_order": {"agree": 1, "disagree": 0}, "mean_difference": -1.95, "mean_absolute_difference_as_percent_of_the_mean_size": 14.1, "mean_absolute_difference_in_changes_between_members_as_percent_of_their_mean_size": 21.9}, "LDA against r²SCAN+rVV10": {"on_each_member's_sign": {"agree": 2, "disagree": 0}, "on_each_pair's_order": {"agree": 1, "disagree": 0}, "mean_difference": 2.5, "mean_absolute_difference_as_percent_of_the_mean_size": 18.1, "mean_absolute_difference_in_changes_between_members_as_percent_of_their_mean_size": 31.3}}}, {"quantity": "the permittivity between fields of ±1 MV/cm normal to the layers", "methods_and_checks": ["DFT in VASP at 0 K, in small ordered cells, from structures that the learned potential PET-MAD proposed. Each functional has its own relaxations. Of the checks against measurements that bear on such cells, r²SCAN+rVV10 passed none and missed 1, as the members' records say. None was of a superlattice."], "members": [{"member": "CaHfO₃", "r²SCAN+rVV10": 52.2, "PBEsol": 60.1, "LDA": 50.3}, {"member": "CaZrO₃", "r²SCAN+rVV10": 66.6, "PBEsol": 75.3, "LDA": 59.1}], "agreement": {"margin": 1.8, "all methods": {"on_each_member's_sign": {"agree": 2, "disagree": 0}, "on_each_pair's_order": {"agree": 1, "disagree": 0}}, "PBEsol against r²SCAN+rVV10": {"on_each_member's_sign": {"agree": 2, "disagree": 0}, "on_each_pair's_order": {"agree": 1, "disagree": 0}, "mean_difference": 8.3, "mean_absolute_difference_as_percent_of_the_mean_size": 14.0, "mean_absolute_difference_in_changes_between_members_as_percent_of_their_mean_size": 5.6}, "LDA against r²SCAN+rVV10": {"on_each_member's_sign": {"agree": 2, "disagree": 0}, "on_each_pair's_order": {"agree": 1, "disagree": 0}, "mean_difference": -4.7, "mean_absolute_difference_as_percent_of_the_mean_size": 7.9, "mean_absolute_difference_in_changes_between_members_as_percent_of_their_mean_size": 38.9}}}, {"quantity": "the gap, in eV", "methods_and_checks": ["DFT in VASP at 0 K, in small ordered cells, from structures that the learned potential PET-MAD proposed. Each functional has its own relaxations, but for the hybrids and any G₀W₀, which are on the r²SCAN+rVV10 structures. Of the checks against measurements that bear on such cells, HSE06 passed 1 and missed none, as the members' records say. None was of a superlattice."], "members": [{"member": "CaHfO₃", "r²SCAN+rVV10": 3.31, "PBEsol": 2.91, "LDA": 2.91, "HSE06": 4.51, "dielectric-dependent hybrid": 4.68}, {"member": "CaZrO₃", "r²SCAN+rVV10": 3.26, "PBEsol": 2.85, "LDA": 2.87, "HSE06": 4.44, "dielectric-dependent hybrid": 4.57}], "agreement": {"margin": 0.02, "all methods": {"on_each_member's_sign": {"agree": 2, "disagree": 0}, "on_each_pair's_order": {"agree": 1, "disagree": 0}}, "PBEsol against r²SCAN+rVV10": {"on_each_member's_sign": {"agree": 2, "disagree": 0}, "on_each_pair's_order": {"agree": 1, "disagree": 0}, "mean_difference": -0.405, "mean_absolute_difference_as_percent_of_the_mean_size": 12.3, "mean_absolute_difference_in_changes_between_members_as_percent_of_their_mean_size": 20.0}, "LDA against r²SCAN+rVV10": {"on_each_member's_sign": {"agree": 2, "disagree": 0}, "on_each_pair's_order": {"agree": 1, "disagree": 0}, "mean_difference": -0.395, "mean_absolute_difference_as_percent_of_the_mean_size": 12.0, "mean_absolute_difference_in_changes_between_members_as_percent_of_their_mean_size": 20.0}, "HSE06 against r²SCAN+rVV10": {"on_each_member's_sign": {"agree": 2, "disagree": 0}, "on_each_pair's_order": {"agree": 1, "disagree": 0}, "mean_difference": 1.19, "mean_absolute_difference_as_percent_of_the_mean_size": 36.2, "mean_absolute_difference_in_changes_between_members_as_percent_of_their_mean_size": 40.0}, "dielectric-dependent hybrid against r²SCAN+rVV10": {"on_each_member's_sign": {"agree": 2, "disagree": 0}, "on_each_pair's_order": {"agree": 1, "disagree": 0}, "mean_difference": 1.34, "mean_absolute_difference_as_percent_of_the_mean_size": 40.8, "mean_absolute_difference_in_changes_between_members_as_percent_of_their_mean_size": 120.0}}}]}